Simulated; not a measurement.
{"formula": "Na2Au3TlAs2", "space_group": "R-3m", "property": "Mössbauer parameters", "of": {"nucleus": "197Au"}, "method": {"name": "r²SCAN", "program": "dft", "known_error": "Those of linear gold(I) were 11 to 38% too small, and those of square-planar gold(III) up to 1.9 mm/s off, most of all where the measured one is near zero."}, "notes": ["Spin–orbit coupling is left out, which can move the gradients at and beside Au and Tl. In our tests it moved some heavy elements' by next to nothing, and Bi's in Bi₂Se₃ by over half."], "caution": "The crystal's structure or ground state is in some doubt; see the notes after the results.", "structure": {"cell": {"a": 5.774, "c": 19.623}, "sites": [["Na", "6c", 0, 0, 0.4145], ["Au", "9d", 0.5, 0, 0.5], ["Tl", "3a", 0, 0, 0], ["As", "6c", 0, 0, 0.2636]], "relaxed_in": "r²SCAN", "starting_structure": "a calculated one, made by putting other elements into a structure from the Materials Project or the Crystallography Open Database and relaxing it with the learned potential PET-OMat"}, "values": {"sites": {"Au": {"isomer_shift_mm_per_s": null, "quadrupole_splitting_mm_per_s": -3.75, "Vzz_1e21_V_per_m2": -35.1, "asymmetry": 0.19, "Vzz_axis": "towards a neighbouring As"}}}, "ground_state": {"method": "r²SCAN", "program": "dft", "energy_above_hull_meV_per_atom": 7, "magnetic_order": "none"}, "notes_on_the_results": {"notes": ["The parameters are for atoms at rest. Velocities are for the γ ray of 77.3 keV. The splitting has the sign of eQVzz, for the ground level's tabulated quadrupole moment Q of +547 mb (Stone, IAEA, INDC(NDS)-0833, 2021).", "At Au the isomer shift comes out as +1.85 mm/s.", "By Löwdin's projections in the DFT code, Au's d orbitals hold 9.71 electrons, and dxy + dx²−y² − (dxz + dyz)/2 − dz² is +0.15, with z along the axis of Vzz. These counts move charge from anions to cations, so they compare only between sites with like neighbours, and to about 0.03 electron. A positive imbalance makes Vzz more positive, but uneven p orbitals, which aren't counted, often outweigh it.", "The isomer shift is against a source in Pt, from the density at the nucleus by a straight line that is fitted to the measured shifts of 12 sites. It misses those by nearly a fifth of their range, so the shift isn't given as a value.", "The remaining notes are on the crystal's structure and ground state.", "The ground state's bands, in r²SCAN, touch or overlap only slightly, and that functional can close a real gap."]}, "run_times": {"this_property": ["r²SCAN single point with electric field gradients (8 atoms, 1,960 k-points): 2.5 min on 4 vCPUs (Intel Xeon).", "r²SCAN single point with electric field gradients on a coarser k-mesh as a check (8 atoms, 11×11×11 k-mesh): 70 s on 4 vCPUs (Intel Xeon).", "r²SCAN single point (8 atoms, 675 k-points): 43 s on 4 vCPUs (Intel Xeon).", "Together these used 18 vCPU-minutes."]}}